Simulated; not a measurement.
{"formula": "SrIrAl4", "space_group": "Pmma", "property": "electric field gradients and quadrupole couplings", "method": {"name": "r²SCAN", "program": "dft", "known_error": "These runs use's own PAW data, which differ from the ground state's."}, "notes": ["The gradients are for atoms at rest. Vzz is the tensor's principal value of largest size. A coupling is the size of eQVzz/h, for the isotope's tabulated quadrupole moment Q (Stone, IAEA, INDC(NDS)-0833, 2021). A site's number counts its element's sites in the structure's order.", "Spin–orbit coupling is left out, which can move the gradients at and beside Ir. In our tests it moved some heavy elements' by next to nothing, and Bi's in Bi₂Se₃ by over half."], "caution": "Some of these results are doubtful; see the notes after them.", "values": {"sites": {"Sr": {"Vzz_1e21_V_per_m2": -4.7, "asymmetry": 0.97, "isotope": "87Sr", "quadrupole_coupling_size_MHz": 34.7, "highest_NQR_line_MHz": 5.31}, "Ir": {"Vzz_1e21_V_per_m2": -7.86, "asymmetry": 0.72, "Vzz_axis": "along b", "isotope": "191Ir", "quadrupole_coupling_size_MHz": 155, "highest_NQR_line_MHz": 84.0}, "Al1": {"Vzz_1e21_V_per_m2": -6.95, "asymmetry": 0.19, "isotope": "27Al", "quadrupole_coupling_size_MHz": 24.6, "highest_NQR_line_MHz": 7.34}, "Al2": {"Vzz_1e21_V_per_m2": 1.33, "asymmetry": 0.28, "isotope": "27Al", "quadrupole_coupling_size_MHz": 4.7, "highest_NQR_line_MHz": 1.39}, "Al3": {"Vzz_1e21_V_per_m2": 2.32, "asymmetry": 0.7, "isotope": "27Al", "quadrupole_coupling_size_MHz": 8.21, "highest_NQR_line_MHz": 2.28}}}, "structure": {"cell": {"a": 7.943, "b": 4.113, "c": 7.306}, "sites": [["Sr", "2e", 0.25, 0, 0.3912], ["Ir", "2e", 0.25, 0, 0.8217], ["Al", "2a", 0, 0, 0], ["Al", "2f", 0.25, 0.5, 0.0489], ["Al", "4j", 0.0695, 0.5, 0.7186]], "relaxed_in": "r²SCAN", "starting_structure": "a calculated one from the Alexandria database"}, "ground_state": {"method": "r²SCAN", "program": "dft", "energy_above_hull_meV_per_atom": 13, "magnetic_order": "none"}, "notes_on_the_results": {"notes": ["At Ir, a coarser mesh of k-points changes the gradient by 9%.", "By Löwdin's projections in the DFT code, Ir's d orbitals hold 8.21 electrons, and dxy + dx²−y² − (dxz + dyz)/2 − dz² is +0.03, with z along the axis of Vzz. These counts move charge from anions to cations, so they compare only between sites with like neighbours, and to about 0.03 electron. A positive imbalance makes Vzz more positive, but uneven p orbitals, which aren't counted, often outweigh it.", "The gradient at Ir is less sure than the known error says.", "At Sr, Al1, Al2 and Al3, a coarser mesh of k-points may change the gradient by up to a quarter, or by 0.04 × 10²¹ V/m² where it is small.", "Where the asymmetry is near 1, Vzz's sign and axis say little."]}, "run_times": {"this_property": ["r²SCAN single point with electric field gradients (12 atoms, 792 k-points): 35 s on 4 vCPUs (Intel Xeon).", "r²SCAN single point with electric field gradients on a coarser k-mesh as a check (12 atoms, 360 k-points): 51 s on 4 vCPUs (Intel Xeon).", "r²SCAN single point (12 atoms, 360 k-points): 28 s on 4 vCPUs (AMD EPYC).", "Together these used 7.6 vCPU-minutes."]}}